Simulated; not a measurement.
{"formula": "FrNaSO4", "space_group": "P2_1/m", "property": "refractive index and optical absorption", "method": {"name": "r²SCAN by independent particles, moved to HSE06's gap, without excitons, local fields, phonons or spin–orbit coupling", "program": "dft", "known_error": "In our tests on 54 crystals with direct gaps over 1.2 eV, it missed the refractive index measured below the gap by 3% on average, while Abbe numbers were about a quarter too high, and absorption near the edge was often only half the measured."}, "notes": ["The onsets share the error of HSE06's gap. In our tests on 19 crystals other than halides to which it gave over 6 eV, HSE06 missed the measured gap, mostly an edge of absorption, by 0.65 eV on average, and was usually too narrow.", "The remaining notes are on the crystal's structure and ground state.", "Nearly all the compounds of Fr from which the hull is built are copies of like elements' compounds, so a missing competing phase is likelier than usual.", "The gap in r²SCAN is typically 20 to 30% too narrow, by our tests."], "values": {"refractive_index_at_long_wavelengths": 1.57, "electronic_permittivity": 2.46, "refractive_index_at_589_nm": 1.58, "birefringence_at_long_wavelengths": 0.007, "birefringence_at_589_nm": 0.007, "abbe_number": 75, "onset_of_direct_absorption_at_1_per_μm_eV": 7.69, "onset_above_band_gap_eV": 1.33, "onset_of_direct_absorption_at_10_per_μm_eV": 8.32, "direct_absorption_at_589_nm_per_μm": 0, "efficiency_of_an_ideal_solar_cell_0.5_μm_thick_by_direct_absorption_percent": 0.0}, "structure": {"cell": {"a": 5.411, "b": 5.571, "c": 8.376, "beta": 93.61}, "sites": [["Fr", "2e", 0.2492, 0.25, 0.1338], ["Na", "2e", 0.7976, 0.25, 0.4606], ["S", "2e", 0.3239, 0.25, 0.6828], ["O", "2e", 0.2306, 0.25, 0.5112], ["O", "2e", 0.5984, 0.25, 0.6938], ["O", "4f", 0.233, 0.0307, 0.7608]], "relaxed_in": "r²SCAN", "starting_structure": "a guess, made by putting other elements into another crystal's structure, with its cell estimated from like compounds, by learned potentials and a fit to DFT's volumes"}, "ground_state": {"method": "r²SCAN", "program": "dft", "energy_above_hull_meV_per_atom": 15, "magnetic_order": "none"}, "notes_on_the_results": {"notes": ["Every transition is moved up by 1.03 eV, which makes the least direct gap 6.43 eV, as in HSE06. The band gap in HSE06 is 6.36 eV, and without phonons nothing is absorbed between the two.", "The transition across r²SCAN's least direct gap, at Γ, is forbidden or nearly so: its Kane energy 2|p|²/m is under 0.01 eV. The first transition at that point whose mean Kane energy is 1 eV or more lies 1.74 eV higher.", "Direct absorption that is under 1 per μm, but can still matter in a thick piece, begins at the least direct gap of 6.43 eV.", "Some polarisation reaches 1 per μm at 7.34 eV, and at 7.87 eV all of them do, a spread of 0.53 eV. The first polarisation lies at 19° from a and the last at 22° from c, 89° apart.", "Up to 13 eV, the mean ε₂, smoothed by 0.1 eV, has a peak of 2.6 at 10.4 eV."]}, "run_times": {"this_property": ["HSE06 single point with band energies (14 atoms, 24 k-points, bands at 4 k-points): 21 s on 16 vCPUs (Intel Xeon).", "r²SCAN single point with independent-particle optics, 2 runs (14 atoms, 75 k-points): 36 s (1 k-point for the optics, 31 empty bands) and 6.5 min (51 empty bands, k·p interpolation between the k-points) on 4 vCPUs (Intel Xeon).", "Together these used 34 vCPU-minutes."]}}